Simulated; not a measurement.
{"formula": "Ag4Zn5", "space_group": "I4/mmm", "property": "orbital make-up of the electronic states", "method": {"name": "r²SCAN, with Löwdin's projections of the states", "program": "our DFT code", "known_error": "In our tests on 61 crystals, our DFT code and VASP agreed within 0.05 eV on a centre and 1 point on a share nine times in ten, but another choice of orbitals often changes a share by 10 to 60% of itself, and typically moves a centre by 0.1 eV, or by 0.3 for an early metal's d and 0.7 for a metal's p."}, "notes": ["Our DFT code projects the states on free atoms' orbitals, made orthogonal by Löwdin's method, and our own script averages over energy, so counts and shares are approximate.", "A shell's centre is the mean energy of the middle 80% of its filled states, over all its element's atoms, and its marks are the means around their 10% and 90% points. Its count includes its share of the bonds, so a formally empty shell has one too.", "In our tests against measurement (in arXiv:1505.05245 and arXiv:2007.11150), r²SCAN put the d states of Zn and Cd 1.6 to 3.2 eV too high.", "Energies are from the Fermi level, and states are counted down to −12 eV, or −17 for Zn 3d. A shell may have gaps between its marks, so its centre is a mean and needn't be a level. Weight in a distant band can pull a mark far out, and the centre too.", "Densities of states are of both spins, and are converged to about 5%, except beside narrow peaks and in dips. Those at the Fermi level are averaged over about 0.1 eV, so beside a steep edge they take in its tail."], "caution": "Some of these results are doubtful; see the notes after them.", "structure": {"cell": {"a": 8.286, "c": 4.043}, "sites": [["Ag", "8i", 0.3218, 0, 0], ["Zn", "2a", 0, 0, 0], ["Zn", "8h", 0.3362, 0.3362, 0]], "relaxed_in": "r²SCAN", "starting_structure": "a calculated one from the Alexandria database"}, "values": {"filled_shells": {"Ag 4d": {"electrons_per_atom": 9.9, "centre_eV": -5.35, "lower_mark_eV": -6.7, "upper_mark_eV": -4.2}, "Zn 3d": {"electrons_per_atom": 10.0, "centre_eV": -7.87, "lower_mark_eV": -8.3, "upper_mark_eV": -7.1}}, "states_at_the_fermi_level_per_eV_per_atom": 0.24, "mean_states_per_eV_per_atom_in_ranges_from_the_fermi_level": {"−1.5 to 0 eV": 0.26, "−0.3 to 0 eV": 0.25, "0 to 0.3 eV": 0.24, "0 to 1.5 eV": 0.23}, "shares_at_the_fermi_level_percent": {"Ag 4d": 6, "Zn 3d": 1, "the rest": 93}, "states_at_the_fermi_level_per_eV_per_atom_of_its_element": {"Ag 4d": 0.035, "Zn 3d": 0.005}}, "ground_state": {"method": "r²SCAN", "program": "our DFT code", "energy_above_hull_meV_per_atom": 26, "magnetic_order": "none"}, "notes_on_the_results": {"notes": ["Within 1.5 eV of the Fermi level the density of states, per eV and atom and averaged over about 0.1 eV, is highest (0.33) at the upper end of that range. Within 1.5 eV of the Fermi level it is lowest (0.20) at +0.95 eV.", "The rest of the states lies in shells that aren't named, such as most elements' outer s, or in no orbital, as between the atoms. At the Fermi level it is so large that the named shells are a poor description. Most metals' empty p shells aren't projected on, so their neighbours' counts and shares take in part of that weight."]}, "run_times": {"this_property": ["Our DFT code, r²SCAN single point with density of states (9 atoms, 10×10×10 k-mesh, 18×18×18 k-mesh for the density of states): 27 s on 16 vCPUs (AMD EPYC)."]}}